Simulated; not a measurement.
{"formula": "Tl2HfSb2O6", "space_group": "C2/m", "property": "effective masses", "method": {"name": "r²SCAN+rVV10 without spin–orbit coupling or phonons, as the bare bands' conductivity masses, averaged over each edge's carriers at 300 K", "program": "The DFT code and BoltzTraP2 26.3.1", "known_error": "In our tests against HSE06 with spin–orbit coupling, r²SCAN's mean masses were 8% off for the electrons of 12 semiconductors and 13% off for the holes of nine, which were mostly too light."}, "notes": ["The layers lie in the ab plane.", "A carrier's mass is the harmonic mean over directions.", "The distance to the next band is the least at one k-point, among the states within 0.1 eV of the edge.", "Spin–orbit coupling on its heavy atoms can change the masses markedly.", "Coordinates of k are in the reciprocal axes of the conventional cell."], "caution": "The crystal's structure or ground state is in some doubt; see the notes after the results.", "values": {"electron_mass_mₑ": 0.39, "electron_masses_by_direction_mₑ": {"along b": 0.19, "at 6° from a": 0.62, "at 6° from the normal to the ab plane": 1.0}, "electron_mass_within_layers_mₑ": 0.3, "electron_density_of_states_mass_mₑ": 0.49, "effective_density_of_conduction_states_at_300_K_per_cm3": 8.6e+18, "conduction_bottom_at": "zone-boundary point k = (1, 0, −0.5)", "distance_to_the_next_conduction_band_eV": 1.47, "hole_mass_mₑ": 0.58, "hole_masses_by_direction_mₑ": {"along b": 0.37, "at 8° from the normal to the ab plane": 0.46, "at 8° from a": 3.6}, "hole_mass_within_layers_mₑ": 0.66, "hole_density_of_states_mass_mₑ": 0.98, "effective_density_of_valence_states_at_300_K_per_cm3": 2.5e+19, "valence_top_at": "zone-boundary point k = (1, 0, 0)", "distance_to_the_next_valence_band_eV": 1.56}, "structure": {"cell": {"a": 9.339, "b": 5.896, "c": 7.309, "beta": 108.29}, "sites": [["Tl", "4i", 0.2229, 0, 0.6612], ["Hf", "2a", 0, 0, 0], ["Sb", "4i", 0.4013, 0, 0.2514], ["O", "4i", 0.2278, 0, 0.0204], ["O", "8j", -0.0292, 0.2568, 0.7935]], "relaxed_in": "r²SCAN+rVV10", "starting_structure": "a calculated one from the Alexandria database"}, "ground_state": {"method": "r²SCAN+rVV10", "program": "dft", "energy_above_hull_meV_per_atom": 88, "magnetic_order": "none"}, "notes_on_the_results": {"notes": ["The remaining notes are on the crystal's structure and ground state.", "The crystal's relaxation moved far from the starting structure.", "At its size, the gap in r²SCAN+rVV10 is typically 20 to 40% too narrow, by our tests, and can be under half the real one."]}, "run_times": {"this_property": ["r²SCAN+rVV10 single point with band energies, 5 runs (11 atoms, 144 k-points): from 10 s (bands at 211 k-points) to 16 s (bands at 320 k-points) on 16 vCPUs (Intel Xeon), summing to 66 s.", "BoltzTraP2, band interpolation and Boltzmann transport (11 atoms, 2 bands, 507 irreducible k-points): 5 s on 4 vCPUs (Intel Xeon).", "Together these used 18 vCPU-minutes."]}}